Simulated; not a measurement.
{"property": "adsorption energy", "adsorbate": "BuNH2", "adsorbate_name": "butylamine", "adsorbate_formula": "C4H11N", "surface": "bare monoclinic WO₃(001)", "series": ["Adsorption of ammonia and the primary amines, RNH2, on bare monoclinic WO₃(001), changing the group R", "Adsorption of butyl compounds, BuX, on bare monoclinic WO₃(001), changing the head group X", "Adsorption of BuNH2 on bare oxides, changing the oxide"], "definition": "The energy of the slab with one adsorbate, less those of the relaxed clean slab and the free adsorbate, so that a negative one means binding. It has no zero-point, thermal or spin–orbit term.", "method": "Plane-wave PAW DFT, with a dipole correction and Gaussian smearing of 0.01 eV, extrapolated to none. r²SCAN+rVV10 relaxed the slabs at a cutoff of 570 eV with a shifted 2×2 mesh. rev-vdW-DF2, RPBE-D3, HSE06-D3 and ωB97M-V are self-consistent single points on those structures, at 510 eV (570 for ωB97M-V). D3 is the dftd3 library's, with zero damping for RPBE and Becke–Johnson damping for HSE06. The free adsorbate is in a box, at Γ, relaxed from a conformer that the learned potential OrbMol chose. The DFT code's cutoffs are the middle of a smooth edge, and its single points have its search for lower electronic states. The slab's runs have no spin, and that with the adsorbate was tested for a magnetic state.", "slab": "The slab was cut from the bulk crystal, with 4 layers of octahedra, of which the lowest 2 are held. Half of the outer W keep their upright O. Its back is bare and relaxed. Its cell has 96 O and 32 W, and one adsorbate on one side, which is 0.92 per nm².", "search": "The learned potential PET-MAD with D3 and another learned potential proposed poses from 240 starts and 48 further moves. DFT took a few steps in 10 trials, and went on to relax 4. The search was for the whole molecule, and didn't look for its reactions, whose products may lie much lower. Starts were put in contact, so a barrier may lie between the gas and a structure here.", "known_errors": "Against 25 measured energies of small molecules on bare MgO, TiO₂ and ZnO, r²SCAN+rVV10 passed our check. It missed them by 0.12 eV on average (20% of their mean), always binding too strongly, and changes between like cases by 0.08 eV (23%). The other methods' errors in the energies were 9% in rev-vdW-DF2, 17% in RPBE-D3, 24% in HSE06-D3 and 19% in ωB97M-V. In 76 adsorptions of molecules on silicon and, less often, its oxide and nitride, mostly weak ones, the mean differences from our values corrected to CCSD(T) were 8% (0.05 eV) for r²SCAN+rVV10, 10% for rev-vdW-DF2, 12% for ωB97M-V, 15% for RPBE-D3 and 17% for HSE06-D3. In 70 random cases, two searches that were at least as thorough as this one differed by over 0.05 eV in five (by up to 1.2 eV, or about 50%), and in a sixth only one of them found a minimum with the molecule whole. So a lower structure is missed in a few per cent or more. In 25 cases, 1.3 to 2 times the area moved the energy by 0.02 eV on average (1%), and 0.19 at most. In 27 cases on nine crystalline faces, a slab half as thick again moved it by 0.01 eV on average (1%) and 0.08 at most, but on rutile TiO₂(110) the thickness moved it by up to 0.3 eV (12%).", "notes": ["The crystal's relaxed lattice is up to 2.5% from the measured one (Acta Cryst. B 25, 1420), and the slab's W planes lie 3 to 4% further apart than in that relaxed crystal."], "adsorption_energy_eV": {"r²SCAN+rVV10": -1.88, "rev-vdW-DF2": -1.64, "RPBE-D3": -1.53, "HSE06-D3": -1.73, "ωB97M-V": -1.9}, "agreement": "The 5 functionals agree on the sign. They span 0.37 eV, or 20% of r²SCAN+rVV10's value.", "log10_of_the_desorption_rate_per_s": {"about": "Only an estimate, which takes the binding energy for the barrier. Its prefactor of 1e16 per second is assumed, and could be off by two or three powers of ten. Each 0.1 eV of error in the energy is about another, and r²SCAN+rVV10 mostly binds too strongly, so the true rate is probably higher, and may lie outside the range. A reaction may come first.", "150 °C": {"r²SCAN+rVV10": -6, "range_over_the_functionals": [-7, -2]}, "300 °C": {"r²SCAN+rVV10": -1, "range_over_the_functionals": [-1, 3]}}, "in_r²SCAN+rVV10": {"geometry": {"about": "A bond here is a distance within 0.4 Å of the sum of two covalent radii, or 0.3 Å with H.", "binding": "Its N is bonded to 1 W of the surface. It donates 2 hydrogen bonds.", "bonds_to_the_surface": {"adsorbate N (which had bonds to 1 C and 2 H) to surface W (which had bonds to 5 O)": {"ang": [2.34], "bond_index_ICOBI": [0.33]}}, "hydrogen_bonds_ang": [{"adsorbate N–H···O": 2.1}, {"adsorbate N–H···O": 2.25}], "height_of_its_lowest_N_over_the_outermost_O_ang": -0.0, "its_most_changed_bonds_free_and_adsorbed_ang": {"C–N": [[1.461, 1.488]], "C–C": [[1.526, 1.514], [1.523, 1.523], [1.524, 1.524]]}, "angles_free_and_adsorbed_deg": {"at its bonded N": [[106.0, 109.8, 109.9], [105.2, 107.1, 108.5]]}, "largest_move_in_the_slab_but_for_H_ang": {"O": 0.46}, "shortest_distance_to_its_periodic_images_ang": 4.74}, "parts_of_the_energy_eV": {"straining_the_slab": 0.32, "straining_the_adsorbate": 0.06, "between_its_periodic_images_without_the_slab": 0.0, "joining_the_two_in_those_shapes": -2.26}, "rVV10's_term_within_the_whole_eV": -0.47, "bader_charges_e": {"net_on_the_adsorbate's_atoms": 0.16, "at_its_closest_bonds_before_and_after": {"adsorbate N (which had bonds to 1 C and 2 H)": [-1.04, -1.12], "surface W (which had bonds to 5 O)": [3.13, 3.15]}}, "dipole_of_the_free_adsorbate_debye": 1.37, "shift_of_the_vacuum_level_on_adsorption_eV": -0.75, "structure": {"about": "In Å, from the slab's nearest atom, with z along the outward normal.", "cell_ang": [[10.416, 0.0, 0.0], [-0.042, 10.416, 0.0], [0.0, 0.0, 37.0]], "adsorbate": ["C -6.52 -2.31 2.30", "C -5.11 -1.75 2.35", "C -4.26 -2.28 1.19", "C -2.95 -1.54 1.03", "N -2.09 -2.17 0.00", "H -7.03 -1.98 1.39", "H -6.51 -3.41 2.29", "H -7.12 -1.98 3.15", "H -5.15 -0.66 2.30", "H -4.63 -2.01 3.30", "H -4.84 -2.20 0.26", "H -4.07 -3.35 1.34", "H -3.12 -0.51 0.74", "H -2.41 -1.53 1.99", "H -1.17 -1.74 0.08", "H -1.95 -3.15 0.25"], "nearest_atoms_of_the_slab": ["O 0.00 0.00 0.00", "O -0.36 -4.73 0.00", "W -2.60 -2.12 -2.28", "O -4.02 -1.04 -1.77", "O -5.15 -5.19 0.01", "O -5.54 0.43 0.02", "O -1.39 -0.73 -2.25", "O -1.09 -3.36 -2.23", "O -3.65 -3.67 -1.72", "O -6.31 -3.37 -1.72", "W 0.13 0.36 -1.66", "W 0.03 -4.73 -1.66", "O -3.71 1.62 -1.63", "W -5.06 -4.87 -1.65", "W -5.21 0.49 -1.64", "O -6.60 -0.80 -2.19", "O 1.26 -1.10 -2.15", "O 1.53 -3.60 -1.64", "W -7.68 -2.29 -2.36", "O -1.36 -6.03 -2.21"]}}, "orbital_levels_from_the_vacuum_eV": {"about": "A thin slab's edges differ from a thick crystal's, and may be those of either face. An empty level within 1.2 eV of the vacuum is left out.", "r²SCAN+rVV10": {"clean_slab_over_the_whole_zone": {"highest_filled": -8.24, "lowest_empty": -6.9}, "free_adsorbate": {"highest_filled": -5.62}, "clean_slab_on_the_mesh": {"highest_filled": -8.37, "lowest_empty": -6.31}, "with_the_adsorbate_on_the_mesh": {"highest_filled": -7.62, "lowest_empty": -5.56, "shares_of_those_on_the_adsorbate": [0.0, 0.0]}}, "HSE06": {"clean_slab_over_the_whole_zone": {"highest_filled": -8.99, "lowest_empty": -6.78}, "free_adsorbate": {"highest_filled": -6.42}, "clean_slab_on_the_mesh": {"highest_filled": -9.12, "lowest_empty": -6.17}, "with_the_adsorbate_on_the_mesh": {"highest_filled": -8.38, "lowest_empty": -5.42, "shares_of_those_on_the_adsorbate": [0.0, 0.0]}}}, "runs_below": "They are those on the slab with its adsorbate, and any that ran out of memory. The references' had like inputs, and are left out with their warnings. The first steps were stopped after six on purpose, which the DFT code can call a failure.", "run_times": ["relaxations with a learned potential, and not DFT (144 atoms): 46 s on one shared H100.", "search for poses with the learned potential PET-MAD-S 1.6.0 and D3 (144 atoms): 2,472 s on 16 vCPUs (AMD EPYC).", "r²SCAN+rVV10 first steps from several poses in the DFT code, 3 runs (144 atoms): 432 to 2,358 s each on 8 vCPUs (AMD EPYC, Intel Xeon).", "r²SCAN+rVV10 relaxation, 4 runs (144 atoms): 618 to 1,466 s each on 8 vCPUs (AMD EPYC, Intel Xeon).", "r²SCAN+rVV10 single point, 2 runs (144 atoms): 633 to 827 s each on 16 vCPUs (AMD EPYC, Intel Xeon).", "rev-vdW-DF2 and RPBE single points (144 atoms): 259 s on 8 vCPUs (Intel Xeon).", "HSE06 single point (144 atoms): 1,373 s on 16 vCPUs (AMD EPYC).", "run in the DFT code that needed more memory: 2,099 s on 16 vCPUs (AMD EPYC).", "ωB97M-V single point (144 atoms): 2,694 s on 32 vCPUs (AMD EPYC)."]}